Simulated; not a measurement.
{"material": "Ta₃Sb on c-BN(110)", "family": "contacts to nitride semiconductors", "design": {"semiconductor": "c-BN", "face": "(110)", "contact": "Ta3Sb"}, "name": "Ta₃Sb on c-BN(110)", "semiconductor": "c-BN", "semiconductor_face": "(110)", "contact": "Ta3Sb", "contact_structure": "relaxed from COD 1538657", "contact_space_group": "Pm-3n", "spin": "none, so any magnetic order is left out", "terminating_element": null, "segregated_element": null, "method": "Periodic cells of alternating semiconductor and contact, each with two interfaces and its own orientation of the contact, which takes the strain. The learned potential PET-MAD chose each cell's endings and arrangement. Our DFT code then relaxed all but the semiconductor's middle in r²SCAN (PAW, 480 eV). A barrier joins r²SCAN's Fermi level to the bulk's HSE06 band edges through the electrostatic potential in that middle, with spin–orbit coupling in the valence edge. It and the interface energy are means of the cell's two interfaces. The interface energy is against the bulk semiconductor and the strained contact, whose strain energy is the learned potential's, at the chemical potentials given, which are in the middle of any range that is left free, and against the pure element for any added atoms. That with no reservoir has each cell at the potentials that favour it least, of those that the two crystals allow. A relaxation has settled once its forces are under 0.12 eV/Å and the next step promises under 0.03 eV, or once they are under 0.35 eV/Å and two steps have gained under 0.03 eV.", "check_against_measurements": {"summary": "This method failed its comparison with measurements on such contacts. Against published electron barriers of 13 contacts on GaN and AlN, it was 1.16 eV off (root mean square), though studies of n-type and p-type layers differ by more than that among themselves. Within one study, the difference between two contacts was 1.00 eV off, which is worse than the 0.42 eV of predicting none. AlGaN₂, BN, most compounds and interface energies are unchecked. That comparison came before the search was made to favour stoichiometric faces, and a rerun of most of its cases was still worse than predicting none. The calculated gaps of GaN and AlN are 3.15 and 5.61 eV, against a measured 3.43 (Liu et al., MRS Proceedings) and 6.02 (Physical Review B 82, 075208, 2010). So these values are this method's, and aren't known to be a real contact's.", "properties": {}}, "notes": ["every interface is clean and at 0 K; the search lets the outer 3 to 4 Å of each crystal mix, which for a reactive metal can take up most or all of the contact, as that may be only 11 Å thick", "the search is short and can miss the lowest arrangement, and the barriers have no image lowering or band bending", "the k-mesh is shifted to leave out the zone's centre, so states at a band's very edge aren't sampled; a negative barrier means that the Fermi level lies in the band, and its size is rough", "VASP supplied the band edges' small steps from the k-mesh to the true extrema, and the spin–orbit shift", "in choosing the cells, any more or less N than a stoichiometric face has was priced at whichever end of the semiconductor's range of chemical potentials favours it least"], "electron_barrier_eV": 3.16, "hole_barrier_eV": 2.62, "hse06_band_gap_eV": 5.78, "interface_energy_J_per_m2": 3.28, "interface_energy_with_no_reservoir_J_per_m2": 3.51, "values_are": "means over the cells", "cells_without_a_result": 0, "barrier_standard_error_eV": 0.19, "barrier_standard_error_is": "from the 0.27 eV by which such a contact's cells usually scatter", "chemical_potentials_against_the_elements_eV": {"B": -1.32, "N": -1.32, "Ta": -0.11, "Sb": -0.33}, "cells": [{"contact_face": "(110)", "contact_strains_percent": [-3.0, -3.0], "area_angstrom2": 36.9, "formula": "B64N64Sb8Ta22", "electron_barrier_eV": 3.05, "hole_barrier_eV": 2.73, "interface_energy_J_per_m2": 3.25, "k_mesh": [6, 4, 1], "largest_force_eV_per_angstrom": 0.2, "relaxation_settled": true, "thickest_mixed_layer_angstrom": 0.0, "contact_atoms": 30, "contact_atoms_over_3.6_angstrom_from_the_semiconductors": 22, "structure_from_the_learned_potential": {"lattice_angstrom": [[5.11, 0.0, 0.0], [0.0, 7.227, 0.0], [1.262, 1.794, 36.495]], "species": ["Ta", "Ta", "Ta", "Ta", "Sb", "Sb", "Ta", "Ta", "N", "N", "B", "B", "N", "N", "B", "B", "B", "N", "B", "N", "N", "N", "B", "B", "N", "N", "B", "B", "N", "N", "B", "B", "B", "B", "N", "N", "N", "B", "B", "N", "N", "N", "N", "B", "B", "B", "B", "N", "N", "N", "N", "N", "B", "B", "B", "B", "N", "N", "N", "N", "B", "B", "B", "B", "N", "N", "N", "N", "B", "B", "B", "B", "N", "N", "N", "N", "B", "B", "B", "B", "N", "N", "N", "N", "B", "B", "B", "B", "N", "N", "N", "N", "B", "B", "B", "B", "B", "N", "N", "N", "B", "B", "N", "B", "B", "B", "N", "N", "N", "N", "B", "B", "B", "B", "N", "B", "N", "N", "B", "N", "B", "B", "N", "N", "N", "B", "N", "B", "B", "B", "N", "N", "B", "B", "N", "N", "Ta", "Ta", "Sb", "Sb", "Ta", "Ta", "Ta", "Ta", "Ta", "Ta", "Sb", "Sb", "Ta", "Ta", "Ta", "Ta", "Ta", "Ta", "Sb", "Sb", "Ta", "Ta"], "cartesian_positions_angstrom": [[3.842, 4.911, -14.383], [1.285, 4.911, -14.383], [5.116, 2.316, -13.553], [2.564, 0.312, -13.552], [0.01, 6.887, -12.445], [2.561, 2.939, -12.423], [2.562, 5.598, -11.548], [0.007, 4.198, -11.441], [5.108, 2.662, -9.656], [2.557, 6.287, -9.586], [3.876, 5.471, -9.555], [1.241, 5.468, -9.56], [2.554, 2.595, -9.55], [5.114, 6.298, -9.507], [3.83, 1.967, -9.328], [1.278, 1.966, -9.329], [2.556, -0.017, -8.345], [1.266, 0.874, -8.327], [5.111, -0.034, -8.319], [3.845, 0.875, -8.328], [3.829, 4.476, -8.309], [1.281, 4.476, -8.308], [2.555, 3.603, -8.296], [5.111, 3.627, -8.266], [2.554, 6.323, -7.035], [5.113, 2.702, -7.013], [3.827, 5.412, -7.015], [1.281, 5.414, -7.018], [5.107, 6.304, -7.012], [2.556, 2.696, -6.999], [1.279, 1.799, -6.984], [3.836, 1.799, -6.981], [2.554, -0.009, -5.743], [5.112, -0.012, -5.744], [3.829, 0.891, -5.738], [1.279, 0.893, -5.745], [1.276, 4.518, -5.746], [0.001, 3.617, -5.724], [2.555, 3.621, -5.73], [3.832, 4.513, -5.746], [5.108, 6.319, -4.47], [0.001, 2.698, -4.466], [2.557, 6.314, -4.473], [1.277, 5.419, -4.463], [3.83, 1.805, -4.458], [1.28, 1.801, -4.462], [3.835, 5.416, -4.467], [2.552, 2.704, -4.471], [3.832, 4.517, -3.194], [3.832, 0.903, -3.194], [1.278, 4.517, -3.194], [1.278, 0.903, -3.194], [0.0, 0.0, -3.194], [0.0, 3.613, -3.194], [2.555, 0.0, -3.194], [2.555, 3.613, -3.194], [0.0, 6.323, -1.916], [0.0, 2.71, -1.916], [2.555, 6.323, -1.916], [2.555, 2.71, -1.916], [1.278, 1.807, -1.916], [1.278, 5.42, -1.916], [3.832, 1.807, -1.916], [3.832, 5.42, -1.916], [1.278, 0.903, -0.639], [1.278, 4.517, -0.639], [3.832, 0.903, -0.639], [3.832, 4.517, -0.639], [2.555, 3.613, -0.639], [2.555, 7.227, -0.639], [5.11, 3.613, -0.639], [5.11, 7.227, -0.639], [2.555, 2.71, 0.639], [2.555, 6.323, 0.639], [0.0, 2.71, 0.639], [0.0, 6.323, 0.639], [3.832, 5.42, 0.639], [3.832, 1.807, 0.639], [1.278, 5.42, 0.639], [1.278, 1.807, 0.639], [3.832, 4.517, 1.916], [3.832, 0.903, 1.916], [1.278, 4.517, 1.916], [1.278, 0.903, 1.916], [0.0, 0.0, 1.916], [0.0, 3.613, 1.916], [2.555, 0.0, 1.916], [2.555, 3.613, 1.916], [0.0, 6.323, 3.194], [0.0, 2.71, 3.194], [2.555, 6.323, 3.194], [2.555, 2.71, 3.194], [1.278, 1.807, 3.194], [1.278, 5.42, 3.194], [3.832, 1.807, 3.194], [3.832, 5.42, 3.194], [0.002, 3.609, 4.463], [3.831, 4.506, 4.468], [3.834, 0.898, 4.47], [1.278, 4.509, 4.467], [2.554, 3.608, 4.461], [2.556, -0.0, 4.466], [1.275, 0.896, 4.473], [5.11, -0.005, 4.466], [1.278, 5.422, 5.73], [3.831, 5.422, 5.728], [2.554, 6.321, 5.743], [-0.0, 2.698, 5.743], [-0.002, 6.317, 5.743], [2.555, 2.698, 5.742], [3.834, 1.794, 5.744], [1.278, 1.797, 5.748], [2.551, 3.609, 6.979], [0.003, 3.615, 6.976], [1.28, 4.511, 7.008], [2.553, -0.004, 7.014], [3.828, 4.507, 7.014], [3.831, 0.893, 7.018], [5.112, -0.003, 7.01], [1.277, 0.9, 7.041], [3.832, 5.443, 8.261], [1.28, 5.427, 8.296], [2.554, 6.295, 8.309], [0.003, 6.292, 8.302], [2.561, 2.693, 8.324], [3.832, 1.793, 8.32], [5.102, 2.697, 8.323], [1.277, 1.8, 8.343], [2.555, 3.786, 9.321], [0.011, 3.785, 9.328], [3.837, 0.897, 9.506], [1.284, 4.424, 9.549], [2.6, 0.068, 9.554], [5.068, 0.058, 9.554], [1.275, 0.874, 9.583], [3.837, 4.478, 9.649], [3.836, 5.999, 11.438], [1.278, 0.174, 11.544], [1.279, 4.744, 12.42], [3.834, 1.452, 12.444], [1.277, 2.111, 13.543], [3.832, 4.113, 13.545], [5.108, 6.709, 14.374], [2.554, 6.711, 14.377], [1.274, 4.022, 15.353], [3.83, 2.189, 15.352], [1.274, 1.282, 16.334], [3.829, 4.925, 16.34], [3.828, 0.417, 17.316], [1.274, 5.79, 17.315], [5.106, 3.098, 18.244], [2.551, 3.099, 18.246], [1.271, 0.416, 19.171], [3.827, 5.788, 19.173], [1.272, 4.925, 20.147], [3.826, 1.278, 20.152], [3.826, 4.017, 21.133], [1.271, 2.187, 21.136]]}, "structure_relaxed_in_r2scan": {"lattice_angstrom": [[5.11, 0.0, 0.0], [0.0, 7.227, 0.0], [1.278, 1.813, 36.559]], "species": ["Ta", "Ta", "Ta", "Ta", "Sb", "Sb", "Ta", "Ta", "N", "N", "B", "B", "N", "N", "B", "B", "B", "N", "B", "N", "N", "N", "B", "B", "N", "N", "B", "B", "N", "N", "B", "B", "B", "B", "N", "N", "N", "B", "B", "N", "N", "N", "N", "B", "B", "B", "B", "N", "N", "N", "N", "N", "B", "B", "B", "B", "N", "N", "N", "N", "B", "B", "B", "B", "N", "N", "N", "N", "B", "B", "B", "B", "N", "N", "N", "N", "B", "B", "B", "B", "N", "N", "N", "N", "B", "B", "B", "B", "N", "N", "N", "N", "B", "B", "B", "B", "B", "N", "N", "N", "B", "B", "N", "B", "B", "B", "N", "N", "N", "N", "B", "B", "B", "B", "N", "B", "N", "N", "B", "N", "B", "B", "N", "N", "N", "B", "N", "B", "B", "B", "N", "N", "B", "B", "N", "N", "Ta", "Ta", "Sb", "Sb", "Ta", "Ta", "Ta", "Ta", "Ta", "Ta", "Sb", "Sb", "Ta", "Ta", "Ta", "Ta", "Ta", "Ta", "Sb", "Sb", "Ta", "Ta"], "cartesian_positions_angstrom": [[3.832, 4.884, -14.444], [1.278, 4.884, -14.444], [5.11, 2.271, -13.544], [2.555, 0.295, -13.57], [-0.0, 6.777, -12.529], [2.555, 2.98, -12.54], [2.555, 5.564, -11.566], [-0.0, 4.176, -11.438], [5.109, 2.663, -9.641], [2.554, 6.292, -9.599], [3.879, 5.486, -9.566], [1.23, 5.485, -9.565], [2.556, 2.618, -9.55], [5.11, 6.319, -9.506], [3.824, 1.964, -9.341], [1.286, 1.965, -9.345], [2.554, -0.012, -8.363], [1.273, 0.888, -8.323], [5.11, -0.016, -8.328], [3.837, 0.886, -8.32], [3.834, 4.491, -8.316], [1.276, 4.489, -8.316], [2.556, 3.625, -8.324], [5.11, 3.635, -8.297], [2.553, 6.319, -7.043], [5.112, 2.704, -7.023], [3.833, 5.416, -7.033], [1.275, 5.415, -7.034], [5.109, 6.317, -7.014], [2.556, 2.709, -7.004], [1.283, 1.807, -7.002], [3.829, 1.807, -7.0], [2.553, -0.007, -5.762], [5.11, -0.01, -5.753], [3.83, 0.897, -5.745], [1.278, 0.9, -5.747], [1.277, 4.516, -5.744], [-0.0, 3.615, -5.746], [2.555, 3.616, -5.74], [3.832, 4.514, -5.745], [5.109, 6.326, -4.468], [-0.001, 2.71, -4.469], [2.556, 6.325, -4.476], [1.277, 5.423, -4.47], [3.831, 1.807, -4.467], [1.276, 1.806, -4.468], [3.833, 5.42, -4.472], [2.553, 2.708, -4.465], [3.832, 4.517, -3.194], [3.832, 0.903, -3.194], [1.278, 4.517, -3.194], [1.278, 0.903, -3.194], [0.0, 0.0, -3.194], [0.0, 3.613, -3.194], [2.555, 0.0, -3.194], [2.555, 3.613, -3.194], [0.0, 6.323, -1.916], [0.0, 2.71, -1.916], [2.555, 6.323, -1.916], [2.555, 2.71, -1.916], [1.278, 1.807, -1.916], [1.278, 5.42, -1.916], [3.832, 1.807, -1.916], [3.832, 5.42, -1.916], [1.278, 0.903, -0.639], [1.278, 4.517, -0.639], [3.832, 0.903, -0.639], [3.832, 4.517, -0.639], [2.555, 3.613, -0.639], [2.555, 7.227, -0.639], [5.11, 3.613, -0.639], [5.11, 7.227, -0.639], [2.555, 2.71, 0.639], [2.555, 6.323, 0.639], [0.0, 2.71, 0.639], [0.0, 6.323, 0.639], [3.832, 5.42, 0.639], [3.832, 1.807, 0.639], [1.278, 5.42, 0.639], [1.278, 1.807, 0.639], [3.832, 4.517, 1.916], [3.832, 0.903, 1.916], [1.278, 4.517, 1.916], [1.278, 0.903, 1.916], [0.0, 0.0, 1.916], [0.0, 3.613, 1.916], [2.555, 0.0, 1.916], [2.555, 3.613, 1.916], [0.0, 6.323, 3.194], [0.0, 2.71, 3.194], [2.555, 6.323, 3.194], [2.555, 2.71, 3.194], [1.278, 1.807, 3.194], [1.278, 5.42, 3.194], [3.832, 1.807, 3.194], [3.832, 5.42, 3.194], [-0.001, 3.613, 4.468], [3.829, 4.516, 4.47], [3.833, 0.908, 4.468], [1.275, 4.517, 4.466], [2.551, 3.613, 4.468], [2.556, 0.003, 4.47], [1.276, 0.904, 4.476], [5.108, 0.002, 4.469], [1.278, 5.421, 5.742], [3.833, 5.423, 5.745], [2.555, 6.322, 5.743], [-0.002, 2.702, 5.746], [0.002, 6.322, 5.743], [2.552, 2.704, 5.746], [3.829, 1.795, 5.754], [1.276, 1.798, 5.762], [2.551, 3.616, 6.998], [0.005, 3.616, 6.997], [1.278, 4.517, 7.009], [2.557, -0.004, 7.032], [3.833, 4.513, 7.024], [3.832, 0.899, 7.017], [5.107, -0.003, 7.032], [1.277, 0.899, 7.047], [3.833, 5.452, 8.293], [1.276, 5.44, 8.324], [2.555, 6.304, 8.32], [-0.0, 6.306, 8.32], [2.562, 2.703, 8.323], [3.832, 1.797, 8.328], [5.104, 2.701, 8.321], [1.279, 1.803, 8.362], [2.548, 3.781, 9.342], [0.01, 3.78, 9.342], [3.833, 0.908, 9.509], [1.279, 4.436, 9.551], [2.603, 0.075, 9.566], [5.064, 0.075, 9.567], [1.278, 0.882, 9.599], [3.834, 4.481, 9.638], [3.833, 5.99, 11.438], [1.278, 0.152, 11.567], [1.278, 4.793, 12.54], [3.833, 1.364, 12.53], [1.278, 2.108, 13.57], [3.833, 4.084, 13.544], [5.111, 6.697, 14.444], [2.555, 6.697, 14.444], [1.278, 3.992, 15.382], [3.833, 2.178, 15.369], [1.278, 1.275, 16.374], [3.833, 4.895, 16.372], [3.833, 0.393, 17.345], [1.278, 5.781, 17.348], [5.11, 3.086, 18.28], [2.555, 3.086, 18.28], [1.278, 0.393, 19.214], [3.833, 5.781, 19.212], [1.278, 4.895, 20.187], [3.833, 1.275, 20.185], [3.833, 3.992, 21.177], [1.278, 2.178, 21.191]]}}, {"contact_face": "(100)", "contact_strains_percent": [2.9, -3.0], "area_angstrom2": 55.4, "formula": "B84N86Sb14Ta40", "electron_barrier_eV": 3.26, "hole_barrier_eV": 2.52, "interface_energy_J_per_m2": 3.32, "k_mesh": [6, 4, 1], "largest_force_eV_per_angstrom": 0.322, "relaxation_settled": true, "thickest_mixed_layer_angstrom": 0.0, "contact_atoms": 54, "contact_atoms_over_3.6_angstrom_from_the_semiconductors": 40, "structure_from_the_learned_potential": {"lattice_angstrom": [[5.11, 0.0, 0.0], [0.0, 10.84, 0.0], [-1.292, 0.008, 36.583]], "species": ["Ta", "Sb", "Ta", "Ta", "Ta", "Sb", "Ta", "Ta", "Sb", "Ta", "Ta", "Sb", "Ta", "Ta", "N", "B", "N", "N", "N", "N", "B", "B", "B", "N", "N", "B", "B", "N", "N", "B", "B", "N", "B", "N", "B", "N", "B", "B", "N", "N", "N", "N", "N", "B", "B", "B", "B", "B", "N", "N", "B", "B", "B", "N", "N", "B", "B", "B", "N", "B", "N", "N", "N", "N", "N", "B", "B", "B", "N", "B", "N", "B", "N", "N", "B", "N", "N", "N", "N", "N", "N", "B", "B", "B", "B", "B", "B", "N", "N", "N", "N", "N", "N", "B", "B", "B", "B", "B", "B", "N", "N", "N", "N", "N", "N", "B", "B", "B", "B", "B", "B", "N", "N", "N", "N", "N", "N", "B", "B", "B", "B", "B", "B", "N", "N", "N", "N", "N", "N", "B", "B", "B", "B", "B", "B", "N", "N", "N", "N", "N", "N", "B", "B", "B", "B", "B", "B", "B", "N", "N", "B", "B", "B", "N", "B", "B", "N", "N", "N", "N", "N", "N", "B", "B", "N", "B", "B", "N", "N", "B", "B", "B", "B", "N", "N", "B", "B", "B", "N", "N", "N", "N", "B", "N", "Ta", "Ta", "Sb", "Ta", "Ta", "Sb", "Ta", "Ta", "Sb", "Ta", "Ta", "Ta", "Sb", "Ta", "Ta", "Ta", "Sb", "Sb", "Ta", "Ta", "Ta", "Ta", "Ta", "Ta", "Ta", "Ta", "Ta", "Ta", "Sb", "Sb", "Ta", "Ta", "Sb", "Sb", "Ta", "Ta", "Ta", "Ta", "Ta", "Ta"], "cartesian_positions_angstrom": [[1.282, 0.382, -14.399], [3.836, 7.141, -14.366], [1.28, 5.772, -14.318], [1.282, 3.073, -14.31], [1.281, 8.496, -14.249], [3.838, 1.683, -14.255], [3.834, 4.444, -12.935], [3.835, 9.728, -12.794], [1.28, 10.125, -11.793], [5.1, 7.014, -11.766], [2.57, 7.019, -11.767], [1.28, 4.425, -11.728], [2.579, 1.875, -11.599], [5.1, 1.873, -11.603], [3.836, 8.459, -11.01], [3.832, 9.111, -9.609], [5.108, 6.323, -9.591], [2.558, 6.322, -9.591], [2.56, 2.608, -9.554], [5.11, 2.609, -9.556], [3.836, 1.795, -9.501], [1.28, 1.811, -9.498], [1.278, 5.537, -9.476], [2.537, 9.881, -9.444], [0.021, 9.875, -9.444], [3.833, 5.603, -9.388], [1.28, 9.216, -9.236], [3.836, 4.493, -8.387], [1.28, 4.493, -8.37], [5.119, 3.596, -8.357], [2.555, 3.596, -8.355], [3.834, 8.112, -8.304], [5.096, 7.246, -8.279], [3.836, 0.857, -8.277], [2.572, 7.247, -8.28], [1.28, 0.869, -8.283], [5.111, -0.018, -8.271], [2.561, -0.015, -8.27], [1.278, 8.09, -8.27], [5.109, 2.716, -7.042], [2.552, 2.712, -7.042], [5.109, 6.304, -7.028], [2.557, 6.308, -7.026], [3.833, 1.804, -7.02], [1.28, 5.413, -7.02], [1.276, 1.8, -7.019], [3.832, 5.413, -6.999], [3.835, 9.023, -7.005], [-0.001, 9.926, -6.971], [2.558, 9.923, -6.976], [1.28, 9.033, -6.943], [0.005, 3.609, -5.754], [2.554, 3.608, -5.757], [3.833, 4.5, -5.754], [1.28, 4.51, -5.764], [5.112, 7.212, -5.729], [2.559, 0.004, -5.726], [2.564, 7.213, -5.727], [3.83, 0.917, -5.74], [5.109, 0.01, -5.722], [1.281, 0.908, -5.74], [3.837, 8.112, -5.741], [1.283, 8.106, -5.722], [2.556, 2.712, -4.478], [0.003, 2.712, -4.475], [3.836, 1.814, -4.464], [1.28, 1.81, -4.47], [1.28, 5.415, -4.471], [0.002, 6.312, -4.466], [3.836, 5.416, -4.469], [2.558, 6.31, -4.467], [3.834, 9.032, -4.466], [2.556, 9.933, -4.46], [5.112, 9.932, -4.46], [1.281, 9.034, -4.456], [3.832, 4.517, -3.194], [3.832, 8.13, -3.194], [3.832, 0.903, -3.194], [1.278, 4.517, -3.194], [1.278, 8.13, -3.194], [1.278, 0.903, -3.194], [0.0, 7.227, -3.194], [0.0, 0.0, -3.194], [0.0, 3.613, -3.194], [2.555, 7.227, -3.194], [2.555, 0.0, -3.194], [2.555, 3.613, -3.194], [0.0, 6.323, -1.916], [0.0, 9.936, -1.916], [0.0, 2.71, -1.916], [2.555, 6.323, -1.916], [2.555, 9.936, -1.916], [2.555, 2.71, -1.916], [1.278, 9.033, -1.916], [1.278, 1.807, -1.916], [1.278, 5.42, -1.916], [3.832, 9.033, -1.916], [3.832, 1.807, -1.916], [3.832, 5.42, -1.916], [1.278, 8.13, -0.639], [1.278, 0.903, -0.639], [1.278, 4.517, -0.639], [3.832, 8.13, -0.639], [3.832, 0.903, -0.639], [3.832, 4.517, -0.639], [2.555, 0.0, -0.639], [2.555, 3.613, -0.639], [2.555, 7.227, -0.639], [5.11, 0.0, -0.639], [5.11, 3.613, -0.639], [5.11, 7.227, -0.639], [2.555, 9.936, 0.639], [2.555, 2.71, 0.639], [2.555, 6.323, 0.639], [0.0, 9.936, 0.639], [0.0, 2.71, 0.639], [0.0, 6.323, 0.639], [3.832, 1.807, 0.639], [3.832, 5.42, 0.639], [3.832, 9.033, 0.639], [1.278, 1.807, 0.639], [1.278, 5.42, 0.639], [1.278, 9.033, 0.639], [3.832, 0.903, 1.916], [3.832, 4.517, 1.916], [3.832, 8.13, 1.916], [1.278, 0.903, 1.916], [1.278, 4.517, 1.916], [1.278, 8.13, 1.916], [0.0, 3.613, 1.916], [0.0, 7.227, 1.916], [0.0, 0.0, 1.916], [2.555, 3.613, 1.916], [2.555, 7.227, 1.916], [2.555, 0.0, 1.916], [0.0, 2.71, 3.194], [0.0, 6.323, 3.194], [0.0, 9.936, 3.194], [2.555, 2.71, 3.194], [2.555, 6.323, 3.194], [2.555, 9.936, 3.194], [1.278, 5.42, 3.194], [1.278, 9.033, 3.194], [1.278, 1.807, 3.194], [3.832, 5.42, 3.194], [3.832, 9.033, 3.194], [3.832, 1.807, 3.194], [-0.003, 3.626, 4.421], [3.827, 4.509, 4.448], [1.274, 4.511, 4.449], [2.558, 0.003, 4.453], [2.55, 3.614, 4.463], [2.556, 7.221, 4.47], [1.279, 0.895, 4.48], [5.107, 7.224, 4.469], [0.005, -0.007, 4.463], [3.837, 0.893, 4.476], [1.277, 8.131, 4.491], [3.829, 8.136, 4.49], [5.109, 2.682, 5.729], [5.102, 6.303, 5.735], [2.547, 6.294, 5.738], [3.822, 5.422, 5.738], [1.274, 5.421, 5.741], [2.549, 2.694, 5.749], [1.284, 1.836, 5.739], [3.821, 1.836, 5.74], [-0.0, 9.928, 5.81], [2.556, 9.926, 5.823], [1.275, 9.03, 5.808], [3.837, 9.027, 5.811], [-0.001, 3.812, 6.692], [2.555, 0.183, 6.838], [3.851, 4.475, 6.91], [1.256, 4.475, 6.913], [5.112, 0.115, 6.928], [0.002, 7.248, 6.954], [2.556, 7.236, 6.96], [3.832, 8.049, 7.016], [1.281, 8.052, 7.015], [3.833, 0.906, 7.047], [1.278, 0.909, 7.044], [2.554, 3.702, 7.062], [2.557, 3.047, 8.464], [1.297, 7.298, 9.054], [3.82, 7.295, 9.057], [-0.001, 9.85, 9.18], [3.819, 1.597, 9.22], [1.29, 1.602, 9.22], [0.0, 4.71, 9.252], [2.555, 4.312, 10.25], [2.553, 9.866, 10.381], [2.553, 7.106, 11.709], [5.108, 3.081, 11.704], [5.108, 8.497, 11.762], [5.107, 0.357, 11.771], [2.553, 1.725, 11.821], [-0.002, 5.808, 11.854], [2.552, 9.824, 13.023], [2.552, 4.427, 12.986], [5.107, 9.841, 14.395], [5.106, 4.395, 14.382], [3.831, 7.124, 14.374], [3.832, 1.7, 14.402], [1.271, 7.128, 14.373], [1.27, 1.704, 14.401], [2.552, 9.84, 15.71], [2.551, 4.411, 15.685], [5.103, 0.349, 17.03], [5.103, 5.769, 17.006], [5.104, 8.487, 17.022], [5.104, 3.067, 17.015], [2.548, 7.127, 17.008], [2.548, 1.707, 17.031], [2.549, 9.831, 18.351], [2.549, 4.42, 18.325], [5.104, 9.818, 19.654], [5.104, 4.422, 19.638], [3.829, 7.122, 19.638], [3.828, 1.706, 19.666], [1.266, 7.126, 19.637], [1.268, 1.71, 19.666], [2.549, 9.85, 21.05], [2.548, 4.41, 21.012]]}, "structure_relaxed_in_r2scan": {"lattice_angstrom": [[5.11, 0.0, 0.0], [0.0, 10.84, 0.0], [-1.277, 0.01, 36.676]], "species": ["Ta", "Sb", "Ta", "Ta", "Ta", "Sb", "Ta", "Ta", "Sb", "Ta", "Ta", "Sb", "Ta", "Ta", "N", "B", "N", "N", "N", "N", "B", "B", "B", "N", "N", "B", "B", "N", "N", "B", "B", "N", "B", "N", "B", "N", "B", "B", "N", "N", "N", "N", "N", "B", "B", "B", "B", "B", "N", "N", "B", "B", "B", "N", "N", "B", "B", "B", "N", "B", "N", "N", "N", "N", "N", "B", "B", "B", "N", "B", "N", "B", "N", "N", "B", "N", "N", "N", "N", "N", "N", "B", "B", "B", "B", "B", "B", "N", "N", "N", "N", "N", "N", "B", "B", "B", "B", "B", "B", "N", "N", "N", "N", "N", "N", "B", "B", "B", "B", "B", "B", "N", "N", "N", "N", "N", "N", "B", "B", "B", "B", "B", "B", "N", "N", "N", "N", "N", "N", "B", "B", "B", "B", "B", "B", "N", "N", "N", "N", "N", "N", "B", "B", "B", "B", "B", "B", "B", "N", "N", "B", "B", "B", "N", "B", "B", "N", "N", "N", "N", "N", "N", "B", "B", "N", "B", "B", "N", "N", "B", "B", "B", "B", "N", "N", "B", "B", "B", "N", "N", "N", "N", "B", "N", "Ta", "Ta", "Sb", "Ta", "Ta", "Sb", "Ta", "Ta", "Sb", "Ta", "Ta", "Ta", "Sb", "Ta", "Ta", "Ta", "Sb", "Sb", "Ta", "Ta", "Ta", "Ta", "Ta", "Ta", "Ta", "Ta", "Ta", "Ta", "Sb", "Sb", "Ta", "Ta", "Sb", "Sb", "Ta", "Ta", "Ta", "Ta", "Ta", "Ta"], "cartesian_positions_angstrom": [[1.277, 0.334, -14.447], [3.832, 7.093, -14.381], [1.277, 5.741, -14.397], [1.277, 3.036, -14.42], [1.277, 8.492, -14.332], [3.832, 1.659, -14.282], [3.832, 4.392, -12.907], [3.832, 9.618, -12.801], [1.277, 10.033, -11.834], [5.091, 7.0, -11.747], [2.573, 7.0, -11.747], [1.276, 4.39, -11.872], [2.568, 1.846, -11.591], [5.094, 1.846, -11.591], [3.832, 8.464, -11.002], [3.831, 9.15, -9.63], [5.11, 6.32, -9.584], [2.553, 6.319, -9.584], [2.556, 2.612, -9.549], [5.106, 2.613, -9.55], [3.832, 1.8, -9.49], [1.276, 1.816, -9.47], [1.276, 5.568, -9.438], [2.545, 9.917, -9.455], [0.008, 9.916, -9.454], [3.832, 5.582, -9.429], [1.277, 9.234, -9.314], [3.832, 4.501, -8.379], [1.276, 4.503, -8.369], [5.111, 3.601, -8.37], [2.552, 3.601, -8.369], [3.831, 8.125, -8.306], [5.098, 7.271, -8.297], [3.833, 0.867, -8.272], [2.563, 7.273, -8.299], [1.277, 0.878, -8.266], [5.107, -0.006, -8.276], [2.558, -0.004, -8.277], [1.274, 8.125, -8.291], [5.106, 2.717, -7.04], [2.558, 2.717, -7.039], [5.107, 6.314, -7.026], [2.559, 6.32, -7.026], [3.832, 1.802, -7.027], [1.28, 5.425, -7.024], [1.278, 1.81, -7.024], [3.831, 5.42, -7.016], [3.83, 9.033, -7.016], [-0.007, 9.929, -6.971], [2.556, 9.929, -6.975], [1.275, 9.053, -6.971], [0.001, 3.61, -5.764], [2.551, 3.612, -5.766], [3.832, 4.508, -5.76], [1.275, 4.519, -5.76], [5.112, 7.224, -5.737], [2.552, 0.002, -5.732], [2.554, 7.226, -5.737], [3.83, 0.907, -5.736], [5.111, 0.006, -5.73], [1.278, 0.915, -5.734], [3.834, 8.113, -5.743], [1.277, 8.122, -5.733], [2.556, 2.717, -4.477], [0.0, 2.714, -4.474], [3.832, 1.81, -4.472], [1.279, 1.812, -4.47], [1.277, 5.42, -4.47], [-0.003, 6.316, -4.469], [3.832, 5.414, -4.473], [2.557, 6.317, -4.47], [3.833, 9.027, -4.468], [2.558, 9.931, -4.457], [5.108, 9.932, -4.457], [1.277, 9.035, -4.46], [3.832, 4.517, -3.194], [3.832, 8.13, -3.194], [3.832, 0.903, -3.194], [1.278, 4.517, -3.194], [1.278, 8.13, -3.194], [1.278, 0.903, -3.194], [0.0, 7.227, -3.194], [0.0, 0.0, -3.194], [0.0, 3.613, -3.194], [2.555, 7.227, -3.194], [2.555, 0.0, -3.194], [2.555, 3.613, -3.194], [0.0, 6.323, -1.916], [0.0, 9.936, -1.916], [0.0, 2.71, -1.916], [2.555, 6.323, -1.916], [2.555, 9.936, -1.916], [2.555, 2.71, -1.916], [1.278, 9.033, -1.916], [1.278, 1.807, -1.916], [1.278, 5.42, -1.916], [3.832, 9.033, -1.916], [3.832, 1.807, -1.916], [3.832, 5.42, -1.916], [1.278, 8.13, -0.639], [1.278, 0.903, -0.639], [1.278, 4.517, -0.639], [3.832, 8.13, -0.639], [3.832, 0.903, -0.639], [3.832, 4.517, -0.639], [2.555, 0.0, -0.639], [2.555, 3.613, -0.639], [2.555, 7.227, -0.639], [5.11, 0.0, -0.639], [5.11, 3.613, -0.639], [5.11, 7.227, -0.639], [2.555, 9.936, 0.639], [2.555, 2.71, 0.639], [2.555, 6.323, 0.639], [0.0, 9.936, 0.639], [0.0, 2.71, 0.639], [0.0, 6.323, 0.639], [3.832, 1.807, 0.639], [3.832, 5.42, 0.639], [3.832, 9.033, 0.639], [1.278, 1.807, 0.639], [1.278, 5.42, 0.639], [1.278, 9.033, 0.639], [3.832, 0.903, 1.916], [3.832, 4.517, 1.916], [3.832, 8.13, 1.916], [1.278, 0.903, 1.916], [1.278, 4.517, 1.916], [1.278, 8.13, 1.916], [0.0, 3.613, 1.916], [0.0, 7.227, 1.916], [0.0, 0.0, 1.916], [2.555, 3.613, 1.916], [2.555, 7.227, 1.916], [2.555, 0.0, 1.916], [0.0, 2.71, 3.194], [0.0, 6.323, 3.194], [0.0, 9.936, 3.194], [2.555, 2.71, 3.194], [2.555, 6.323, 3.194], [2.555, 9.936, 3.194], [1.278, 5.42, 3.194], [1.278, 9.033, 3.194], [1.278, 1.807, 3.194], [3.832, 5.42, 3.194], [3.832, 9.033, 3.194], [3.832, 1.807, 3.194], [0.002, 3.633, 4.435], [3.835, 4.51, 4.436], [1.279, 4.511, 4.436], [2.556, 0.005, 4.46], [2.557, 3.621, 4.471], [2.558, 7.23, 4.474], [1.279, 0.899, 4.48], [5.111, 7.229, 4.473], [0.003, 0.001, 4.465], [3.835, 0.896, 4.478], [1.279, 8.143, 4.482], [3.836, 8.146, 4.482], [5.112, 2.696, 5.746], [5.112, 6.304, 5.724], [2.558, 6.296, 5.726], [3.832, 5.419, 5.736], [1.284, 5.419, 5.737], [2.554, 2.705, 5.759], [1.29, 1.85, 5.755], [3.822, 1.852, 5.751], [0.002, 9.931, 5.813], [2.559, 9.93, 5.818], [1.28, 9.026, 5.815], [3.836, 9.024, 5.816], [0.005, 3.813, 6.765], [2.557, 0.172, 6.868], [3.85, 4.503, 6.915], [1.271, 4.501, 6.915], [5.112, 0.149, 6.889], [0.005, 7.247, 6.926], [2.557, 7.232, 6.945], [3.834, 8.044, 7.006], [1.283, 8.048, 7.007], [3.838, 0.902, 7.036], [1.276, 0.901, 7.039], [2.561, 3.735, 7.087], [2.558, 3.047, 8.458], [1.295, 7.279, 9.047], [3.821, 7.279, 9.047], [0.003, 9.818, 9.328], [3.817, 1.584, 9.204], [1.299, 1.584, 9.204], [0.002, 4.628, 9.285], [2.557, 4.204, 10.256], [2.558, 9.821, 10.365], [2.557, 7.088, 11.736], [5.112, 3.081, 11.783], [5.112, 8.464, 11.875], [5.112, 0.33, 11.852], [2.557, 1.682, 11.836], [0.002, 5.762, 11.902], [2.556, 9.812, 13.072], [2.556, 4.403, 13.024], [5.111, 9.831, 14.457], [5.111, 4.39, 14.445], [3.837, 7.121, 14.418], [3.837, 1.701, 14.427], [1.275, 7.12, 14.418], [1.275, 1.701, 14.427], [2.556, 9.823, 15.766], [2.556, 4.423, 15.741], [5.111, 0.335, 17.063], [5.111, 5.755, 17.066], [5.11, 8.481, 17.074], [5.11, 3.061, 17.055], [2.556, 7.119, 17.058], [2.556, 1.699, 17.072], [2.555, 9.844, 18.389], [2.555, 4.403, 18.365], [5.11, 9.811, 19.684], [5.11, 4.412, 19.674], [3.836, 7.122, 19.703], [3.836, 1.702, 19.712], [1.274, 7.122, 19.703], [1.274, 1.702, 19.712], [2.555, 9.824, 21.106], [2.555, 4.393, 21.06]]}}], "notes_on_the_results": {"notes": ["the search could add or remove atoms at the chemical potentials given, as if from a reservoir, and the interface energy includes what that gained; had the two crystals been their only source, with pure elements left over, the same cells would give 3.51 J/m², or less if those elements reacted in turn"]}, "run_times": ["structure search with the learned potential PET-MAD, 3 runs (158 to 246 atoms): 711 to 1,588 s each on 16 vCPUs (AMD EPYC).", "r²SCAN relaxation in our DFT code, 2 runs (158 to 224 atoms): 427 to 515 s each on 16 vCPUs (Intel Xeon).", "r²SCAN single point in our DFT code (158 atoms): 596 s on 16 vCPUs (Intel Xeon).", "r²SCAN single point in our DFT code (224 atoms): 448 s on 16 vCPUs (Intel Xeon)."]}